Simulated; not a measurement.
{"formula": "RuMo2Te4", "space_group": "P1", "property": "effective masses", "method": {"name": "r²SCAN+rVV10 without spin–orbit coupling or phonons, as the bare bands' conductivity masses, averaged over each edge's carriers at 300 K", "program": "The DFT code and BoltzTraP2 26.3.1", "known_error": "We have no test on the edges of a gap that may lie between d levels, whose masses depend strongly on the functional."}, "notes": ["A carrier's mass is the harmonic mean over directions.", "The distance to the next band is the least at one k-point, among the states within 0.1 eV of the edge.", "Spin–orbit coupling on its heavy atoms can change the masses markedly.", "Coordinates of k are in the reciprocal axes of the conventional cell.", "The remaining notes are on the crystal's structure and ground state.", "The ground state's two gaps alone don't show whether spin–orbit coupling has inverted the bands.", "With spin–orbit coupling a gap in r²SCAN+rVV10 is usually too narrow, unless the bands are inverted, so it needn't be nearer the real one than the gap without."], "caution": "The crystal's structure or ground state is in some doubt; see the notes after the results.", "values": {"electron_mass_mₑ": 1.8, "electron_masses_by_direction_mₑ": {"at 13° from [1−11]": 1.2, "at 14° from [10−1]": 1.8, "at 13° from [111]": 3.5}, "electron_density_of_states_mass_mₑ": 2.9, "effective_density_of_conduction_states_at_300_K_per_cm3": 1.2e+20, "conduction_bottom_at": "zone-boundary point k = (0, 0.5, −0.5)", "distance_to_the_next_conduction_band_eV": 0.2, "hole_mass_mₑ": 0.9, "hole_masses_by_direction_mₑ": {"at 21° from [11−1]": 0.48, "at 12° from [1−10]": 1.1, "at 11° from [111]": 3.2}, "hole_density_of_states_mass_mₑ": 1.4, "effective_density_of_valence_states_at_300_K_per_cm3": 4.4e+19, "valence_top_at": "Γ", "distance_to_the_next_valence_band_eV": 0.06}, "structure": {"cell": {"a": 7.051, "b": 7.095, "c": 7.111, "alpha": 92.85, "beta": 93.66, "gamma": 94.91}, "sites": [["Ru", "1a", 0, 0, 0], ["Ru", "1a", 0.13, 0.6917, 0.1632], ["Mo", "1a", 0.0845, 0.4937, 0.8184], ["Mo", "1a", 0.2976, 0.8293, 0.8626], ["Mo", "1a", 0.7915, 0.653, 0.9496], ["Mo", "1a", 0.9589, 0.7896, 0.6578], ["Te", "1a", 0.1654, 0.1287, 0.6881], ["Te", "1a", 0.2814, 0.6252, 0.522], ["Te", "1a", 0.33, 0.0272, 0.2009], ["Te", "1a", 0.4191, 0.5072, 0.0341], ["Te", "1a", 0.6686, 0.9776, 0.7855], ["Te", "1a", 0.7424, 0.4486, 0.6138], ["Te", "1a", 0.8242, 0.8535, 0.2853], ["Te", "1a", 0.9182, 0.3547, 0.1436]], "relaxed_in": "r²SCAN+rVV10", "starting_structure": "a calculated one from the Materials Project"}, "ground_state": {"method": "r²SCAN+rVV10", "program": "dft", "energy_above_hull_meV_per_atom": 34, "magnetic_order": "none"}, "notes_on_the_results": {"notes": ["The remaining notes are on the crystal's structure and ground state.", "The crystal lies 34 meV per atom above another structure of this formula, one built by analogy with a form of RuMo₂Se₄, in space group P-1.", "In r²SCAN+rVV10, a gap as narrow as this crystal's is often half the real one, or less."]}, "run_times": {"this_property": ["r²SCAN+rVV10 single point with band energies, 6 runs (14 atoms, 90 k-points): from 21 s (bands at 1 k-point) to 80 s (bands at 320 k-points) on 16 vCPUs (AMD EPYC), summing to 5.1 min.", "BoltzTraP2, band interpolation and Boltzmann transport (14 atoms, 6 bands, 611 irreducible k-points): 8 s on 4 vCPUs (AMD EPYC).", "Together these used 82 vCPU-minutes."]}}